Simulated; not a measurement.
{"formula": "Eu2BiFeO7", "space_group": "Imma", "property": "electric field gradients and quadrupole couplings", "method": {"name": "r²SCAN+U (U = 2.5 eV on Fe)", "program": "dft", "known_error": "In our tests on 74 crystals, none a known magnet or with a U, 83 quadrupole couplings lay typically 10% from the measured ones, but small ones can be far off, and in four salts with nearly degenerate d orbitals Fe's Mössbauer splittings were mostly 1.6 to 3 times too large."}, "notes": ["The gradients are for atoms at rest. Vzz is the tensor's principal value of largest size. A coupling is the size of eQVzz/h, for the isotope's tabulated quadrupole moment Q (Stone, IAEA, INDC(NDS)-0833, 2021, and for Bi arXiv:2503.19488). A site's number counts its element's sites in the structure's order. The gradients are calculated with harder PAW data than usual, which can change the gradients at elements other than Bi by about a tenth.", "Spin–orbit coupling is left out, which can move the gradients at and beside Eu and Bi. In our tests it moved some heavy elements' by next to nothing, and Bi's in Bi₂Se₃ by over half.", "The gradients are those of the magnetic state, whose order, uneven filling of the orbitals or slight distortion can give a site a gradient or an asymmetry that the structure's symmetry forbids. Where it makes a site's atoms differ, the largest is given. An NQR line leaves out the hyperfine field of that order, which would split it.", "The remaining notes are on the crystal's structure and ground state.", "r²SCAN can make the volume of a compound of divalent Eu 5% too small. It also binds trivalent Eu too weakly, by about 0.6 eV for each Eu atom beyond its usual error, in our test against measurement.", "r²SCAN+U can choose the wrong magnetic order, or give one to a crystal that really has none."], "caution": "Some of these results are doubtful; see the notes after them.", "structure": {"cell": {"a": 7.367, "b": 7.516, "c": 10.51}, "sites": [["Eu", "4a", 0, 0, 0], ["Eu", "4c", 0.25, 0.25, 0.25], ["Bi", "4b", 0, 0, 0.5], ["Fe", "4d", 0.25, 0.25, 0.75], ["O", "4e", 0, 0.25, 0.1237], ["O", "4e", 0, 0.25, 0.4076], ["O", "4e", 0, 0.25, 0.8233], ["O", "16j", 0.2133, 0.0449, 0.6263]], "relaxed_in": "r²SCAN+U (U = 2.5 eV on Fe)", "starting_structure": "a guess, made by putting other elements into another crystal's structure, and relaxing or resizing it with learned potentials"}, "values": {"sites": {"Eu1": {"Vzz_1e21_V_per_m2": null}, "Eu2": {"Vzz_1e21_V_per_m2": null}, "Bi": {"Vzz_1e21_V_per_m2": 28.4, "asymmetry": 0.39, "Vzz_axis": "at 78° to its shortest bond (to O)", "isotope": "209Bi", "quadrupole_coupling_size_MHz": 290, "highest_NQR_line_MHz": 47.7}, "Fe": {"Vzz_1e21_V_per_m2": 4.08, "asymmetry": 0.72}, "O1": {"Vzz_1e21_V_per_m2": 0.06, "asymmetry": 0.15, "isotope": "17O", "quadrupole_coupling_size_MHz": 0.035, "highest_NQR_line_MHz": 0.011}, "O2": {"Vzz_1e21_V_per_m2": -7.05, "asymmetry": 0.61, "isotope": "17O", "quadrupole_coupling_size_MHz": 4.36, "highest_NQR_line_MHz": 1.23}, "O3": {"Vzz_1e21_V_per_m2": 5.3, "asymmetry": 0.78, "isotope": "17O", "quadrupole_coupling_size_MHz": 3.28, "highest_NQR_line_MHz": 0.9}, "O4": {"Vzz_1e21_V_per_m2": 8.84, "asymmetry": 0.58, "isotope": "17O", "quadrupole_coupling_size_MHz": 5.47, "highest_NQR_line_MHz": 1.55}}}, "ground_state": {"method": "r²SCAN+U", "program": "dft", "energy_above_hull_meV_per_atom": 1, "magnetic_order": "ferromagnetic", "kind_of_order_is_decided_in_this_method": false}, "notes_on_the_results": {"notes": ["In 10²¹ V/m², Vzz comes out as −13.8 (asymmetry 0.50) at Eu1 and −13.3 (asymmetry 0.48) at Eu2. That isn't given as a value, since the f shell isn't half full, and this calculation can't be relied on for which of its orbitals are filled.", "By Löwdin's projections, Bi's p orbital along the axis of Vzz holds 0.55 electrons, and the two across it 0.56 each on average. These counts move charge from anions to cations, so they compare only between sites with like neighbours, and to about 0.03 electron. In our tests an imbalance of under 0.2 electron followed the gradient poorly.", "At Fe, O1, O2, O3 and O4, a coarser mesh of k-points may change the gradient by up to a quarter, or by 0.04 × 10²¹ V/m² where it is small.", "The remaining notes are on the crystal's structure and ground state.", "Its Eu has a moment of about 6 μB, which marks it as trivalent, or nearly so. The real trivalent ion has no moment in its ground state, since its orbital moment, which is left out here, cancels its spin. r²SCAN+U also puts its one empty majority-spin 4f level at or just above the Fermi level, which closes any real gap or makes it far too narrow.", "The magnetic order is undecided, since the lowest states are too close to rank with confidence.", "The electrons with a U may settle in several states, and this is the lowest that a search found in this cell.", "r²SCAN puts europium's filled 4f states too high, which often closes a gap, and then makes its magnetic order unreliable. In that functional the crystal's electrons nearly fill whole bands, so the real one may well be a semiconductor."]}, "run_times": {"this_property": ["r²SCAN+U single point with electric field gradients, 2 runs (22 atoms, spin-polarised, 800 eV cutoff): 3.1 min (300 k-points) and 18 min (9×9×9 k-mesh) on 16 vCPUs.", "r²SCAN+U single point (22 atoms, 300 k-points, spin-polarised): 6.3 min on 16 vCPUs (Intel Xeon).", "Together these used 7.4 vCPU-hours."]}}